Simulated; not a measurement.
{"formula": "HfTaMn2Ir2Al2", "space_group": "P-4m2", "property": "Bader charges", "method": {"name": "r²SCAN, with Bader's analysis of the density", "program": "our DFT code", "known_error": "In our tests on over 100 crystals, our DFT code's and VASP's mean charges of an element differed by 0.01 e in the median, and by about 0.3 e at most, in perchlorates, where our DFT code's match a calculation with all the electrons."}, "notes": ["Sites are numbered by element in the order of the structure's list, and are given only where an element's atoms differ by 0.05 e or more.", "A Bader charge is not an oxidation state: in a salt it's usually smaller, and in an alloy it also counts how the atoms share the space.", "Our own script averages the atoms' charges, and gives any maximum of the density on a bond between two like atoms of a non-metal or metalloid to those atoms.", "Electrons between the atoms, as in an electride, count as an atom's unless the density has a maximum there.", "The values leave out spin–orbit coupling.", "The remaining notes are on the crystal's structure and ground state.", "r²SCAN can give a metal moments that are too large, or that the real one lacks, and can choose the wrong order."], "caution": "The crystal's structure or ground state is in some doubt; see the notes after the results.", "values": {"mean_charges_e": {"Hf": 1.51, "Ta": 1.14, "Mn": 0.05, "Ir": -2.95, "Al": 1.57}, "charges_of_unlike_sites_e": {"Al1": 1.47, "Al2": 1.66}, "mean_basin_volumes_Å3": {"Hf": 12.9, "Ta": 13.9, "Mn": 13.3, "Ir": 26.9, "Al": 7.6}}, "structure": {"cell": {"a": 4.418, "c": 6.269}, "sites": [["Hf", "1a", 0, 0, 0], ["Ta", "1c", 0.5, 0.5, 0.5], ["Mn", "2g", 0, 0.5, 0.2566], ["Ir", "2g", 0, 0.5, 0.7423], ["Al", "1b", 0.5, 0.5, 0], ["Al", "1d", 0, 0, 0.5]], "relaxed_in": "r²SCAN", "starting_structure": "a calculated one from the Open Quantum Materials Database"}, "ground_state": {"method": "r²SCAN", "program": "our DFT code", "energy_above_hull_meV_per_atom": 64, "magnetic_order": "antiferromagnetic"}, "notes_on_the_results": {"notes": ["The remaining notes are on the crystal's structure and ground state.", "In its magnetic order, a distortion strains the crystal by up to 0.4%, which is averaged out in the structure that is given."]}, "run_times": {"this_property": ["Our DFT code, r²SCAN single point with Bader charges (16 atoms, 360 k-points, spin-polarised): 47 s on 16 vCPUs (AMD EPYC)."]}}